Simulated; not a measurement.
{"property": "capture of carriers at a defect's level", "host": "β-Ga₂O₃", "formula": "Ga2O3", "space_group": "C2/m", "defect": "Li on a site of Ga next to N on a site of O", "symbol": "Li_Ga–N_O", "level": "(0/-1)", "lies_on": "site 2 of Ga's 2 kinds (6 O at a mean 2.00 Å in the crystal) and site 3 of O's 3 kinds (3 Ga at a mean 1.87 Å in the crystal)", "method": "Every value is calculated by DFT, and not measured, in our plane-wave PAW DFT code. Each is under its method's name: the screened hybrid HSE06; DD-r²SCAN, which is r²SCAN with a share of 1/ε∞ = 0.265 of unscreened exact exchange; the middle-range hybrid HISS; or plain r²SCAN, whose gap is too narrow. The cell has 170 sites, on r²SCAN's lattice, with one mean-value k-point and smooth cutoffs centred on 510 eV (HSE06 and HISS) and 540 eV (DD-r²SCAN and r²SCAN). Each charge's start came from a search of many sites, shapes and spins in r²SCAN and HSE06, on an earlier build. HSE06 relaxed those starts. To find two states that a downhill path joins, one charge's structure is then given the other charge and relaxed. Each method relaxed both states at those spins, and followed each along the line through the minima, with closed shells kept unpolarised. Lower electronic states were searched for at both minima's structures, and not at the other points. The points take a looser SCF tolerance than the default, which moved a test's energy by under 0.2 meV. Where the carrier leaves its orbital on the defect, the difference of the two curves is extended as a straight line. Levels have Kumagai and Oba's correction (Phys. Rev. B 89, 195205), and count from that method's own band edges. The ions beyond the cell are added, as a second vibration that a point charge displaces, to the relaxation energies, Huang–Rhys factors, light, barriers and cross-sections. Cross-sections follow Alkauskas, Yan and Van de Walle (Phys. Rev. B 90, 075202), on each method's anharmonic curves. All take HSE06's electron–phonon coupling with the bands within 26 meV of the edge, uncorrected for the cell's charge, and a point charge's Sommerfeld factor at HSE06's harmonic mean mass. That analysis is by our own code. There is no spin–orbit coupling, dispersion term, vibrational entropy or narrowing of the gap by vibrations.", "lab_check": {"result": "This kind missed most of the marks that were set before it was compared with measurements. Only its levels passed. The figures are HSE06's, mostly for Si, Ge and GaN, and no gate oxide or silicon nitride was checked.", "levels": "Passed in HSE06 and DD-r²SCAN, and missed in the other two. 55 of 57 were found, and missed by 0.13 eV on average (10% of the gap), and by up to 0.67. DD-r²SCAN's missed by 0.13, HISS's by 0.18 and r²SCAN's by 0.28. Differences within a host missed by 0.14 eV, which is 90% of their mean size, though those over 0.2 eV had the right sign in 93% of pairs. The only three in oxides (Ga₂O₃ and ZnO) were all about 0.4 eV too shallow (34 to 71% of their depth). HSE06's gaps of GaN and AlN are 8% too narrow, and the other hybrids' 5 to 16% too wide. Oxides' gaps may be further off.", "relaxation_energies": "Missed. 20 were too large by 0.17 eV on average (53% of the measured mean), as an offset and not a factor, and the other hybrids' were larger still. In GaN about 0.07 eV of that comes from how the measured ones are defined. Changes within a host were good to 28%, and those over 0.1 eV had the right sign in 96% of pairs. Ten phonon energies were 37% too low, largely as they leave out the ions beyond the cell.", "light": "Missed. All 16 energies were too low, by 0.45 eV on average (17%; DD-r²SCAN's missed by 12% and HISS's by 11%) and by up to 1.3 in ZnO, though changes over 0.2 eV within a host all had the right sign. Ten widths in GaN were within 11% on average, but their order was unreliable.", "cross_sections": "Missed badly. 30 of 44 got a value. The 16 that release under three times their relaxation energy were off by a median factor of 10, and by up to 10⁵. The other 14 were off by a median factor of about 6,000, and by up to 10¹⁰ or more, nearly all too low, as were all 7 at attractive centres.", "barriers": "Missed. The cross-sections' own had a value for only 11, which missed by 0.02 eV on average, or as much as their size. Of the 16 classical barriers on the curves, 8 were under 0.1 eV, and the rest were 0.12 to 2.3 eV. So a high barrier or a small cross-section here doesn't show that the real capture is slow."}, "known_error": "A random sample, of 69 levels of 25 defects, was repeated in HSE06 in a cell about twice as large, at one k-point. In gaps over 2 eV the levels moved by 0.3% of the gap on average, the relaxation energies by 1.5% of their mean and the barriers by 5% of theirs. In narrower gaps those were 1.3%, 7% and 27%, the last mostly in a few cases. Cross-sections typically moved under twofold, but at worst by over 10⁵ (in Ge). By the later, fuller set of those repeats, about one in nine distances between the minima, and one in seven Huang–Rhys factors, moved by 10% or more. Searching 26 crossings in all coordinates changed their barriers by about 20% of their mean, and lowered 5 by over 0.1 eV. In a small cell, VASP's HSE06 repeated 172 sums of the two relaxation energies to 0.3% of their mean in the wider gaps, and to 0.5% in the narrower. In one more it ended in another electronic state, and was 55% higher. A barrier that rests on an extended curve is rough. Searching 61 defects again, with three times the random moves, found a lower state at 7 of their 183 stable charges (4%).", "definitions": "Q is the mass-weighted distance along the straight line from the higher charge's minimum (x = 0) to the lower's (x = 1). A charge's relaxation energy is its energy at the other's structure above its own minimum. Its phonon energy is from the cell's curvature along Q about that minimum, and its Huang–Rhys factor counts the phonons in its relaxation. A barrier on the curves is the least classical energy at which the two states meet, with the carrier at its band's edge. Tunnelling or a crossing off the line can make a real activation energy far lower, and a repulsive centre's field adds to it. Marcus's is (released − λ)²/4λ, for the mean relaxation energy λ, where the two are within twofold. A capture is inverted if it releases more than the final charge's relaxation energy. Light's energies are vertical ones, between the level and that band's edge. They're given where they lie in the gap and both charges keep the carrier on the defect, and don't show that it glows. A width is at half height, for a Gaussian. It takes one vibration along the line for all those in the cell, and so is narrower than they would give wherever soft and stiff ones both take part. A cross-section is for direct capture by many phonons alone, into one final structure, and is the coefficient over √(3kT/m), with the density-of-states mass. It leaves out capture through excited or hydrogen-like states, other vibrations, Auger capture and light, so a real one can be far larger. The carrier is taken to be in its band, though many oxides trap holes by themselves. A host's atom between the sites, with an empty site beside it, has sometimes just swung aside by about 1 Å, with its bonds whole. A small v is a vacancy.", "notes_with_values_in_HSE06_unless_they_name_another_method": ["In this host HSE06 traps a hole with no defect, about 0.24 eV from its band's edge. So a defect binds one only by as much as its level is deeper than that.", "Some of these results are doubtful; see the notes after them."], "band_gap_eV": {"HSE06": 4.21, "DD-r²SCAN": 5.54, "HISS": 5.39, "r²SCAN": 3.02}, "level_above_valence_band_eV": {"HSE06": 1.9, "DD-r²SCAN": 2.69, "HISS": 2.59, "r²SCAN": 1.02}, "distance_between_the_minima_u½Å": {"HSE06": 2.65, "DD-r²SCAN": 2.62, "HISS": 2.64, "r²SCAN": 2.53}, "longest_move_of_an_atom_Å": {"HSE06": 0.22, "DD-r²SCAN": 0.23, "HISS": 0.25, "r²SCAN": 0.21}, "part_of_each_relaxation_energy_from_ions_beyond_the_cell_eV": 0.3, "states": [{"charge": 0, "net_spin_μB": 1, "structure_in_HSE06": "One N lies 0.77 Å from a 3-fold site of O, with 1 O at 1.37 Å and 2 Ga at 1.99 Å. One Li lies 0.35 Å from a 6-fold site of Ga, with 5 O at 1.92 to 2.29 Å. Those two atoms are 2.55 Å apart.", "relaxation_is_a_rough_one_from_an_extended_curve_in": "r²SCAN", "relaxation_energy_eV": {"HSE06": 1.38, "DD-r²SCAN": 1.53, "HISS": 1.58, "r²SCAN": 1.04}, "phonon_energy_meV": {"HSE06": 38, "DD-r²SCAN": 40, "HISS": 40, "r²SCAN": 37}, "Huang_Rhys_factor": {"HSE06": 32.0, "DD-r²SCAN": 35.0, "HISS": 36.0, "r²SCAN": 24.0}}, {"charge": -1, "net_spin_μB": 0, "structure_in_HSE06": "One N lies 0.62 Å from a 3-fold site of O, with 1 O at 1.54 Å, 2 Ga at 1.91 Å and 1 Li at 2.15 Å. One Li lies on a 6-fold site of Ga, with 5 O at 2.00 to 2.27 Å and 1 N at 2.15 Å. Those two atoms are 2.15 Å apart.", "relaxation_energy_eV": {"HSE06": 1.57, "DD-r²SCAN": 1.63, "HISS": 1.65, "r²SCAN": 1.45}, "phonon_energy_meV": {"HSE06": 39, "DD-r²SCAN": 41, "HISS": 41, "r²SCAN": 39}, "Huang_Rhys_factor": {"HSE06": 36.0, "DD-r²SCAN": 37.0, "HISS": 37.0, "r²SCAN": 34.0}}], "electron_capture": {"reaction": "Li_Ga–N_O(0) + e⁻ → Li_Ga–N_O(-1)", "centre": "neutral", "energy_released_eV": {"HSE06": 2.31, "DD-r²SCAN": 2.85, "HISS": 2.8, "r²SCAN": 2.0}, "barrier_on_the_curves_eV": {"HSE06": 0.09, "r²SCAN": 0.05}, "Marcus's_barrier_eV": {"HSE06": 0.12, "DD-r²SCAN": 0.26, "HISS": 0.22, "r²SCAN": 0.12}, "emitted_light_eV": {"HSE06": 0.74, "DD-r²SCAN": 1.22, "HISS": 1.15, "r²SCAN": 0.55}, "its_width_at_0_K_eV": {"DD-r²SCAN": 0.66, "HISS": 0.66}, "absorbed_light_that_frees_the_carrier_eV": {"HSE06": 3.69, "DD-r²SCAN": 4.38, "HISS": 4.38}, "doubts_on_the_cross_section": "With the coupling at Li_Ga–N_O(0) instead, HSE06 gives 4.7e-17 cm².", "direct_multiphonon_cross_section_at_300_K_cm²": {"HSE06": 6.7e-16, "DD-r²SCAN": 1.8e-17, "HISS": 3.7e-17, "r²SCAN": 1.5e-15}, "its_range_among_the_hybrids_in_decades": 1.6, "in_HSE06": {"coupling_eV_per_u½Å": 0.029, "coupling_taken_at": "Li_Ga–N_O(-1)", "Sommerfeld_factor_at_300_K": 1.0, "coefficient_at_300_K_cm³_per_s": 1.5e-08, "cross_section_cm²": {"150 K": 5.3e-16, "450 K": 8.5e-16}, "its_activation_energy_near_300_K_eV": 0.02}}, "hole_capture": {"reaction": "Li_Ga–N_O(-1) + h⁺ → Li_Ga–N_O(0)", "centre": "attractive", "energy_released_eV": {"HSE06": 1.9, "DD-r²SCAN": 2.69, "HISS": 2.59, "r²SCAN": 1.02}, "barrier_rests_on_an_extended_curve_in": "HSE06, DD-r²SCAN and r²SCAN", "barrier_on_the_curves_eV": {"HSE06": 0.07, "r²SCAN": 0.0}, "Marcus's_barrier_eV": {"HSE06": 0.03, "DD-r²SCAN": 0.19, "HISS": 0.15, "r²SCAN": 0.01}, "emitted_light_eV": {"HSE06": 0.52, "DD-r²SCAN": 1.16, "HISS": 1.01}, "its_width_at_0_K_eV": {"DD-r²SCAN": 0.6, "HISS": 0.62}, "absorbed_light_that_frees_the_carrier_eV": {"HSE06": 3.47, "DD-r²SCAN": 4.32, "HISS": 4.24, "r²SCAN": 2.47}, "doubts_on_the_cross_section": "An attractive centre often captures much faster through its hydrogen-like states.", "direct_multiphonon_cross_section_at_300_K_cm²": {"HSE06": 9.1e-16, "DD-r²SCAN": 8.3e-18, "HISS": 3.6e-17, "r²SCAN": 5e-15}, "its_range_among_the_hybrids_in_decades": 2.0, "in_HSE06": {"coupling_eV_per_u½Å": 0.0024, "coupling_taken_at": "Li_Ga–N_O(0)", "Sommerfeld_factor_at_300_K": 28.0, "coefficient_at_300_K_cm³_per_s": 5.5e-09, "cross_section_cm²": {"150 K": 1.3e-15, "450 K": 8.3e-16}, "its_activation_energy_near_300_K_eV": -0.01}}, "agreement_between_methods": {"the_level_lies": {"in the gap's lower half": "HSE06, DD-r²SCAN, HISS and r²SCAN"}, "the_lower_barrier_on_the_curves_is": {"neither, within 0.05 eV or both too high": "HSE06, DD-r²SCAN, HISS and r²SCAN"}, "the_electron's_capture_is": {"inverted": "HSE06, DD-r²SCAN, HISS and r²SCAN"}, "the_hole's_capture_is": {"inverted": "HSE06, DD-r²SCAN and HISS", "not inverted": "r²SCAN"}, "range_of_λ_among_the_hybrids_as_percent_of_its_mean": 9}, "atoms_in_HSE06": {"orbital_that_takes_the_carrier": "By Löwdin's projections at x = 0.5 and one k-point, which can make like atoms differ, it has 68% on N1 (mostly p) and 9% on O1 (mostly p), and 1% on the half of the atoms that is furthest from the defect.", "bonds_and_near_distances_that_change_most_Å_from_0_to_-1": ["N1–Li1 2.555 → 2.153", "Ga3–O1 2.379 → 2.183", "O1–N1 1.369 → 1.540", "O2–Li1 1.917 → 2.034", "O4–Li1 1.923 → 2.005", "O3–Li1 1.920 → 2.001"], "columns": "atom | place at x = 0, in Å from the defect's middle | move to x = 1, in Å | moments at x = 0 and 1, in μB | Bader charges likewise", "nearest_atoms": ["N1 | -1.25 0.00 0.26 | 0.17 0.00 -0.11 | 0.67 0.00 | -0.47 -0.90", "Li1 | 1.25 0.00 -0.26 | -0.20 0.00 0.09 | 0.01 0.00 | 0.90 0.90", "O1 | -1.34 0.00 1.62 | -0.08 0.00 0.03 | 0.16 0.00 | -0.85 -0.98", "O2 | 2.95 0.00 0.63 | -0.04 0.00 0.02 | 0.00 0.00 | -1.37 -1.36", "O3 | 1.29 -1.59 -1.34 | 0.06 -0.01 0.01 | 0.01 0.00 | -1.37 -1.36", "O4 | 1.29 1.59 -1.34 | 0.06 0.02 0.01 | 0.01 0.00 | -1.37 -1.36", "Ga1 | -2.00 1.60 -0.66 | 0.04 -0.09 0.01 | 0.02 0.00 | 1.92 1.89", "Ga2 | -1.99 -1.60 -0.67 | 0.04 0.09 0.01 | 0.02 0.00 | 1.92 1.89", "O5 | 0.83 -1.65 1.27 | 0.00 -0.05 0.05 | 0.01 0.00 | -1.33 -1.34", "O6 | 0.82 1.65 1.28 | 0.01 0.05 0.04 | 0.01 0.00 | -1.33 -1.34", "Ga3 | -3.70 0.01 1.93 | 0.11 -0.01 -0.04 | 0.01 0.00 | 2.02 2.02"]}, "curves_in_HSE06": {"columns": "x | Q in u½Å | the cell's energy in eV above its own minimum, of Li_Ga–N_O(0) | of Li_Ga–N_O(-1). Brackets mark a point that the curve leaves out, as one charge's electrons are changing their state there or before it, and a dash one that wasn't obtained.", "points": ["-1.47 | -3.90 | 2.573 | (6.424)", "-1.07 | -2.83 | 1.389 | (5.005)", "-0.70 | -1.85 | 0.599 | 3.587", "-0.34 | -0.91 | 0.145 | 2.285", "0.00 | 0.00 | 0.000 | 1.276", "0.25 | 0.66 | 0.075 | 0.721", "0.50 | 1.33 | 0.294 | 0.322", "0.75 | 1.99 | 0.640 | 0.081", "1.00 | 2.65 | 1.079 | 0.000", "1.33 | 3.53 | (1.601) | 0.143", "1.67 | 4.43 | – | 0.609", "2.01 | 5.33 | – | 1.416", "2.35 | 6.23 | – | 2.627"]}, "repeats": {"HSE06_in_80_sites_at_one_k_point": {"level_above_valence_band_eV": 1.91, "distance_u½Å": 2.62, "relaxation_energies_eV": [1.4, 1.58], "barriers_eV": {"electron": 0.08, "hole": 0.06}, "sum_of_that_cell's_own_two_relaxation_energies_at_those_structures_eV": {"HSE06 in our DFT code": 2.222, "HSE06 in VASP 6.6.1, at 600 eV": 2.217}}}, "host_crystal": {"primitive_cell_Å": ["0.0000 3.0398 0.0000", "-1.3888 0.0000 5.6410", "6.1283 -1.5199 0.0022"], "supercell_matrix": [[-2, -2, -1], [-4, 1, 0], [1, -1, -2]], "nearest_image_Å": 12.6, "means_over_directions_in_r²SCAN": {"optical_permittivity": 3.78, "static_permittivity": 11.0, "mean_longitudinal_optical_phonon_meV": 80}, "masses_of_one_band_and_valley_in_HSE06": {"electron": {"density_of_states": 0.27, "harmonic_mean": 0.27}, "hole": {"density_of_states": 3.7, "harmonic_mean": 3.6}}}, "notes_on_the_results": {"notes_with_values_in_HSE06_unless_they_name_another_method": ["This Li_Ga–N_O(0) lies 0.79 eV above the lowest that was found at that charge, which lies on site 1 of O's 3 kinds (3 Ga at a mean 1.91 Å in the crystal) and site 2 of Ga's 2 kinds (6 O at a mean 2.00 Å in the crystal). The level between the two charges' lowest states, which needs a change of site, is at 2.69 eV from the valence band's edge.", "Li_Ga–N_O(-1) is never the lowest charge (a negative U), by at least 0.10 eV: 0 and -2 are equal at 2.59 eV from the valence band's edge, though their lowest states and its own aren't all on one kind of site."]}, "run_times": ["HSE06 relaxation and search for lower electronic states in our DFT code, 4 runs (170 atoms): 21 to 37 s each on one H100.", "HSE06 in our DFT code: both charges' relaxations, the points of both curves, and the searches for lower electronic states, 2 runs (80 to 170 atoms): 80 to 224 s each on one H100.", "HSE06 relaxation of the perfect supercell, and band edges in the primitive cell, in our DFT code, 2 runs (80 to 170 atoms): 13 to 19 s each on one H200.", "HSE06 electron–phonon couplings with the band edges in our DFT code (170 atoms): 181 s on one H100.", "DD-r²SCAN in our DFT code: both charges' relaxations, the points of both curves, and the searches for lower electronic states (170 atoms): 297 s on one H100.", "DD-r²SCAN relaxation of the perfect supercell, and band edges in the primitive cell, in our DFT code (170 atoms): 17 s on one H200.", "HISS in our DFT code: both charges' relaxations, the points of both curves, and the searches for lower electronic states (170 atoms): 352 s on one H100.", "HISS relaxation of the perfect supercell, and band edges in the primitive cell, in our DFT code (170 atoms): 51 s on one H200.", "r²SCAN in our DFT code: both charges' relaxations, the points of both curves, and the searches for lower electronic states (170 atoms): 1,216 s on 32 vCPUs (AMD EPYC 9755).", "r²SCAN relaxation of the perfect supercell, and band edges in the primitive cell, in our DFT code (170 atoms): 20 s on 32 vCPUs (AMD EPYC)."]}